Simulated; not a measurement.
{"material": "amorphous Ti₃₁Zr₂₈Hf₂₆La₁₅ oxide", "family": "amorphous high-κ oxides", "design": {"base": "Hf", "second": "La", "second_percent": 15, "third": "Zr", "third_percent": 28, "fourth": "Ti", "fourth_percent": 31, "nitrogen": 0}, "nominal_atomic_percent": {"Hf": 8.89, "La": 5.13, "O": 65.81, "Ti": 10.6, "Zr": 9.57}, "method": "One cell of this glass, which learned potentials quenched from the melt and DFT then relaxed. One cell's values scatter about the glass's. Springs kept the hot anions from pairing. So fast a quench leaves more disorder than a real glass has, and the composition may really crystallise or unmix. VASP then calculated the cells in r²SCAN+rVV10 at one k-point, without spin. A cell counts as relaxed if no force is over 0.15 eV/Å. A learned potential proposes how the ions follow a strain or a field, and directions in which it slides are pinned. That can leave one cell's modulus a fifth too high. The moduli are Voigt's averages, an upper bound. Neighbours are counted within 1.32 times the cation's usual distance to its three nearest anions, and their means are over the cations. The mean bond length averages each kind of bond's median. The formation energy is from the elements' crystals and molecules, whose runs had their own cutoff and k-meshes, with no correction. The electrons' responses are plain r²SCAN's. The spectrum is of independent electrons on a finer mesh, with the empty bands raised by HSE06's shift. Tauc's line is fitted where α is 30,000 to 200,000 per cm, and no gap is given where it ends well below the cells' lowest transitions. The index is at 633 nm, from ε∞ in a finite field, with that spectrum's dispersion.", "check_against_measurements": {"summary": "Against measurements on dense films and bulk glasses of oxides and oxynitrides, this method's mean error, and its root-mean-square error in a change, were: density 1% low and 5% (45 cases); Young's modulus 18% low and 21% (29 cases); index 1% high and 3% (34 cases); dielectric constant κ 3% low and 37% (76 cases); Tauc gap 13% low and 23% (31 cases, and 1 with no value). Over amorphous materials of all sorts, they were 1% high and 2% for 50 bond lengths, and 1% high and 13% for 53 coordination numbers. No formation energy or thermal conductivity was compared.", "properties": {"density": {"bar": "met", "least_change_taken_as_resolved": "12%"}, "Young's modulus": {"bar": "missed, with an error in a change of 21% (23% among films), against a bar of 11% and 64% for predicting no change", "least_change_taken_as_resolved": "26%"}, "refractive index": {"bar": "missed, with an error in a change of 4.1% among films, against a bar of 3.5% and 19% for predicting no change", "least_change_taken_as_resolved": "7%"}, "dielectric constant κ": {"bar": "missed, with an error in a change of 37% (45% among films), against a bar of 15% and 90% for predicting no change", "least_change_taken_as_resolved": "57%"}, "Tauc gap": {"bar": "missed, with an error in a change of 23%, against a bar of 9% and 39% for predicting no change", "least_change_taken_as_resolved": "26%"}, "mean bond length": {"bar": "missed, with an error in a change of 2.7% among films, against a bar of 2% and 22% for predicting no change", "least_change_taken_as_resolved": "4%"}, "mean coordination number": {"bar": "missed, with an error in a change of 13% (15% among films), against a bar of 10% and 69% for predicting no change", "least_change_taken_as_resolved": "17%"}}}, "atoms_in_the_cell": {"Hf": 9, "La": 4, "O": 66, "Ti": 11, "Zr": 10}, "density_g_per_cm3": 6.001, "youngs_modulus_gpa": 121.752, "mean_coordination": 6.147, "mean_bond_length_angstrom": 2.109, "formation_energy_ev_per_atom": -3.58, "static_dielectric_constant": 25.442, "refractive_index": 2.168, "tauc_gap_ev": 4.553, "bulk_modulus_gpa": 110.992, "shear_modulus_gpa": 46.217, "electronic_dielectric_constant": 4.519, "hse06_gap_between_levels_at_gamma_ev": 4.197, "failures": [], "structure_from_the_learned_potential": {"cubic_cell_side_angstrom": 10.914, "positions_angstrom": {"Hf": [[7.144, 2.997, 9.725], [4.215, 1.952, 1.506], [9.658, 7.247, 5.146], [5.758, 3.298, 6.502], [3.231, 6.536, 6.456], [10.296, 5.028, 2.109], [4.106, 9.672, 6.429], [10.167, 10.039, 2.642], [6.446, 6.239, 5.891]], "La": [[9.484, 5.714, 8.463], [5.813, 6.63, 9.642], [0.88, 10.503, 5.842], [3.162, 9.71, 1.051]], "O": [[7.246, 4.318, 5.488], [10.477, 8.958, 4.459], [1.948, 4.517, 10.462], [9.548, 7.671, 7.089], [10.468, 3.613, 3.747], [5.433, 10.315, 5.051], [4.386, 3.276, 10.833], [7.492, 8.721, 8.957], [0.848, 1.74, 7.054], [8.719, 0.322, 9.116], [5.068, 7.759, 6.194], [9.814, 5.19, 5.786], [0.257, 9.592, 8.042], [2.681, 8.346, 7.436], [0.985, 9.01, 2.169], [0.585, 3.41, 1.453], [4.826, 5.146, 6.26], [6.978, 6.834, 0.957], [2.926, 2.876, 8.329], [7.697, 7.515, 4.83], [8.004, 2.132, 0.399], [5.454, 0.385, 1.916], [9.265, 8.357, 1.617], [1.747, 8.534, 10.393], [8.599, 3.349, 8.482], [10.388, 6.495, 3.474], [1.542, 5.314, 3.192], [2.576, 9.092, 4.767], [4.582, 5.613, 1.49], [5.546, 3.402, 8.438], [6.887, 1.555, 6.752], [0.306, 0.544, 3.732], [1.022, 6.336, 8.348], [1.75, 2.816, 4.843], [5.467, 8.904, 0.033], [9.617, 0.272, 6.755], [3.578, 0.862, 10.673], [7.642, 10.452, 0.495], [9.279, 2.525, 6.02], [7.844, 10.067, 3.261], [9.8, 4.7, 10.912], [7.126, 6.104, 7.754], [0.251, 3.872, 8.613], [4.975, 9.977, 8.17], [10.6, 1.82, 10.11], [2.201, 4.626, 6.602], [3.496, 6.604, 4.391], [10.541, 10.17, 0.417], [6.018, 2.924, 2.091], [3.04, 3.386, 2.323], [1.177, 6.772, 5.528], [6.804, 4.718, 10.612], [5.723, 8.441, 3.02], [9.384, 0.873, 1.942], [2.625, 0.834, 2.264], [2.978, 0.443, 6.543], [4.246, 2.476, 5.693], [3.612, 5.9, 8.527], [3.03, 7.411, 2.055], [0.588, 6.43, 1.045], [5.991, 5.782, 3.627], [8.39, 4.566, 2.727], [5.968, 1.303, 9.666], [7.797, 9.86, 6.069], [10.22, 7.813, 9.737], [7.852, 1.899, 4.083]], "Ti": [[0.202, 3.576, 10.489], [8.105, 0.898, 5.732], [1.218, 8.177, 8.696], [4.667, 6.88, 3.024], [2.147, 4.805, 8.59], [4.227, 2.163, 9.503], [10.878, 8.094, 0.479], [9.362, 0.56, 0.026], [6.774, 9.272, 4.582], [8.751, 3.554, 4.646], [2.621, 2.299, 6.518]], "Zr": [[0.808, 4.757, 5.055], [9.061, 9.454, 7.9], [6.302, 10.211, 9.616], [7.28, 1.221, 2.119], [2.58, 5.158, 1.438], [6.611, 4.888, 1.807], [1.295, 2.166, 3.009], [1.656, 7.666, 3.657], [7.169, 8.706, 1.495], [10.058, 1.938, 8.014]]}}, "structure_relaxed_by_dft": {"cubic_cell_side_angstrom": 10.882, "positions_angstrom": {"Hf": [[7.105, 2.989, 9.671], [4.208, 1.95, 1.504], [9.648, 7.223, 5.143], [5.73, 3.295, 6.457], [3.212, 6.523, 6.419], [10.254, 5.013, 2.101], [4.09, 9.649, 6.393], [10.134, 10.022, 2.645], [6.435, 6.231, 5.863]], "La": [[9.463, 5.706, 8.463], [5.781, 6.601, 9.609], [0.882, 10.474, 5.83], [3.184, 9.682, 1.097]], "O": [[7.222, 4.31, 5.463], [10.478, 8.923, 4.441], [1.968, 4.5, 10.431], [9.532, 7.654, 7.079], [10.435, 3.595, 3.728], [5.433, 10.335, 5.027], [4.429, 3.236, 10.793], [7.468, 8.696, 8.969], [0.845, 1.744, 7.039], [8.705, 0.352, 9.089], [5.064, 7.76, 6.106], [9.774, 5.174, 5.767], [0.26, 9.588, 8.025], [2.667, 8.329, 7.395], [0.984, 8.987, 2.158], [0.585, 3.414, 1.44], [4.808, 5.144, 6.237], [6.987, 6.801, 0.997], [2.906, 2.87, 8.323], [7.692, 7.482, 4.8], [7.952, 2.122, 0.387], [5.428, 0.349, 1.876], [9.252, 8.326, 1.608], [1.759, 8.532, 10.369], [8.569, 3.356, 8.445], [10.345, 6.49, 3.445], [1.507, 5.286, 3.191], [2.591, 9.05, 4.75], [4.575, 5.588, 1.473], [5.519, 3.398, 8.395], [6.855, 1.548, 6.737], [0.311, 0.538, 3.725], [1.039, 6.33, 8.325], [1.738, 2.803, 4.828], [5.437, 8.844, 0.068], [9.579, 0.265, 6.732], [3.592, 0.83, 10.631], [7.633, 10.418, 0.503], [9.252, 2.509, 5.993], [7.831, 10.026, 3.258], [9.772, 4.696, 10.879], [7.104, 6.097, 7.733], [0.258, 3.877, 8.581], [4.961, 9.903, 8.145], [10.581, 1.826, 10.08], [2.203, 4.608, 6.588], [3.455, 6.546, 4.367], [10.504, 10.155, 0.431], [5.992, 2.898, 2.124], [3.026, 3.385, 2.305], [1.151, 6.743, 5.522], [6.788, 4.709, 10.572], [5.689, 8.412, 3.033], [9.363, 0.898, 1.943], [2.616, 0.832, 2.247], [2.978, 0.447, 6.542], [4.22, 2.47, 5.656], [3.614, 5.905, 8.498], [3.015, 7.37, 2.038], [0.605, 6.417, 1.046], [5.959, 5.746, 3.625], [8.358, 4.541, 2.73], [5.959, 1.283, 9.588], [7.77, 9.806, 6.078], [10.209, 7.804, 9.706], [7.815, 1.891, 4.075]], "Ti": [[0.214, 3.572, 10.452], [8.067, 0.885, 5.713], [1.218, 8.176, 8.676], [4.643, 6.848, 3.02], [2.148, 4.801, 8.566], [4.214, 2.126, 9.46], [10.864, 8.089, 0.49], [9.337, 0.583, 0.026], [6.739, 9.24, 4.589], [8.718, 3.548, 4.617], [2.601, 2.302, 6.507]], "Zr": [[0.796, 4.725, 5.052], [9.027, 9.427, 7.891], [6.25, 10.163, 9.618], [7.255, 1.203, 2.115], [2.555, 5.171, 1.438], [6.58, 4.863, 1.794], [1.289, 2.169, 2.991], [1.623, 7.633, 3.647], [7.154, 8.676, 1.512], [10.01, 1.933, 7.984]]}}, "run_times": ["melt and quench on the learned potential PET-MAD-S 1.6 (with VASP's single points, to correct its pressure), 6 runs (97 to 102 atoms): 6,197 to 8,776 s each on 4 vCPUs (AMD EPYC, Intel Xeon).", "r²SCAN+rVV10 relaxation in VASP, 6 runs (97 to 102 atoms): 475 to 2,487 s each on 16 vCPUs (AMD EPYC, Intel Xeon).", "r²SCAN response to a field in VASP, 4 runs (97 to 102 atoms): 2,515 to 4,021 s each on 16 vCPUs (AMD EPYC, Intel Xeon).", "r²SCAN+rVV10 force constants in VASP, 4 runs (97 to 102 atoms): 973 to 1,687 s each on 16 vCPUs (AMD EPYC).", "r²SCAN+rVV10 elastic constants in VASP, 6 runs (97 to 102 atoms): 878 to 4,073 s each on 16 vCPUs (AMD EPYC, Intel Xeon).", "HSE06 levels in VASP, 4 runs (97 to 102 atoms): 390 to 550 s each on 16 vCPUs (AMD EPYC, Intel Xeon).", "r²SCAN optical spectrum in VASP, 4 runs (97 to 102 atoms): 934 to 1,312 s each on 16 vCPUs (AMD EPYC, Intel Xeon)."]}